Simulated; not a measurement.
{"formula": "NdHo3S6", "space_group": "P2_1/m", "property": "phonon spectrum", "method": {"name": "harmonic phonons by finite displacements in r²SCAN", "program": "Our DFT code for the forces and phonopy 4.13 for the interpolation, with our own scripts for the force constants and sums", "known_error": "In our tests of r²SCAN on insulators without moments, the highest optical frequency at Γ, without any longitudinal shift, was typically 1.3% from the measured one (91 crystals) and the entropy at 298 K 1.2% (62), with nine in ten within about 6 and 4%, but one soft polar mode was 30% too low."}, "notes": ["The force constants are from frozen waves at 8 distinct wavevectors, on a superlattice that is at least 7 Å across.", "The LO–TO splitting is from Born charges and ε∞ found by perturbation theory in our DFT code with r²SCAN.", "The optical frequencies at Γ are without the shift of the longitudinal modes.", "On a superlattice under 10 Å across the displacements may be off by 5% or more, since it has few of the long waves on which they rest.", "The sums over the modes are given whether or not the crystal survives to each temperature, and leave out anharmonicity and thermal expansion.", "The sums also lack the part of the 4f electrons that are held in the core.", "An instability between the calculated wavevectors could be missed, as could a weak one to a uniform strain.", "The Debye temperature is that of a Debye spectrum with the same mean frequency, and can lie far from the usual one, which rests on the sound waves.", "The dispersion's lines are in the reciprocal axes of the conventional cell, and run from Γ up to the wave that doubles the primitive cell. A point with * is interpolated, which is least sure for the lowest branches, and can make a real mode imaginary. At ζ = 0 the longitudinal modes have their shift for that direction. On a superlattice under 10 Å across, a low mode with * can be off by half or more, as one was in our test of HfVGe.", "Wavevectors q are in the reciprocal axes of the conventional cell.", "Our tests of these vibrations against measurement had no crystal with a partly filled 4f shell in the core.", "The remaining notes are on the crystal's structure and ground state.", "Nd and Ho are calculated as trivalent, with their 4f electrons held in the core, so those moments and levels are left out. Their PAW files are pslibrary's, regenerated with an added f projector that was set by agreement with VASP.", "The gap in r²SCAN is typically 20 to 30% too narrow, by our tests."], "structure": {"cell": {"a": 11.026, "b": 3.967, "c": 11.301, "beta": 108.79}, "sites": [["Nd", "2e", 0.0488, 0.25, 0.1946], ["Ho", "2e", 0.1614, 0.25, 0.5866], ["Ho", "2e", 0.4405, 0.25, 0.3326], ["Ho", "2e", 0.6802, 0.25, 0.0021], ["S", "2e", 0.1178, 0.25, 0.9633], ["S", "2e", 0.3949, 0.25, 0.5589], ["S", "2e", 0.4777, 0.25, 0.1118], ["S", "2e", 0.7354, 0.25, 0.7724], ["S", "2e", 0.8036, 0.25, 0.2513], ["S", "2e", 0.918, 0.25, 0.5938]], "relaxed_in": "r²SCAN", "starting_structure": "a calculated one from the Materials Project"}, "values": {"has_imaginary_modes": false, "highest_frequency_cm-1": 353, "optical_frequencies_at_gamma_cm-1": [42, 59, 61, 61, 65, 67, 70, 71, 71, 75, 79, 82, 97, 101, 114, 118, 125, 126, 127, 134, 152, 174, 178, 181, 185, 186, 198, 201, 202, 204, 208, 215, 215, 217, 221, 221, 226, 227, 228, 232, 235, 245, 247, 249, 251, 252, 255, 265, 280, 287, 294, 298, 305, 308, 335, 336, 347], "highest_longitudinal_frequency_at_gamma_cm-1": 353, "frequencies_at_zone_boundary_cm-1": {"q = (1/2, 0, 0)": [28, 34, 35, 41, 57, 58, 58, 61, 68, 70, 72, 73, 77, 77, 78, 91, 96, 98, 124, 125, 134, 134, 142, 146, 172, 173, 184, 189, 194, 194, 198, 199, 210, 214, 215, 216, 217, 221, 227, 228, 231, 232, 233, 238, 246, 248, 251, 256, 256, 269, 269, 288, 292, 297, 301, 303, 319, 336, 341, 346], "q = (0, 0, 1/2)": [35, 35, 36, 40, 46, 57, 66, 69, 70, 71, 74, 74, 74, 80, 81, 82, 88, 96, 116, 122, 138, 140, 143, 143, 175, 177, 184, 188, 194, 196, 202, 206, 209, 210, 215, 215, 220, 222, 224, 224, 227, 230, 238, 242, 245, 248, 249, 251, 265, 266, 277, 283, 292, 296, 297, 300, 323, 333, 348, 351], "q = (1/2, 0, 1/2)": [36, 39, 45, 46, 50, 58, 61, 62, 62, 68, 70, 74, 74, 81, 84, 84, 102, 104, 109, 113, 133, 140, 140, 153, 171, 180, 183, 187, 187, 196, 203, 204, 206, 209, 212, 215, 218, 222, 223, 224, 230, 232, 234, 245, 246, 249, 251, 256, 260, 272, 273, 286, 289, 294, 303, 305, 324, 332, 343, 348], "q = (1/2, 1/2, 1/2)": [66, 66, 73, 73, 74, 74, 78, 78, 84, 84, 90, 90, 98, 98, 102, 102, 118, 118, 134, 134, 139, 139, 159, 159, 171, 171, 192, 192, 204, 204, 210, 210, 213, 213, 216, 216, 224, 224, 233, 233, 240, 240, 246, 246, 252, 252, 265, 265, 266, 266, 274, 274, 286, 286, 304, 304, 307, 307, 319, 319], "q = (0, 1/2, 1/2)": [68, 68, 72, 72, 75, 75, 77, 77, 86, 86, 92, 92, 93, 93, 101, 101, 123, 123, 131, 131, 144, 144, 156, 156, 171, 171, 192, 192, 203, 203, 212, 212, 213, 213, 217, 217, 226, 226, 232, 232, 240, 240, 246, 246, 253, 253, 258, 258, 268, 268, 275, 275, 286, 286, 304, 304, 308, 308, 318, 318], "q = (0, 1/2, 0)": [68, 68, 74, 74, 76, 76, 79, 79, 86, 86, 88, 88, 94, 94, 100, 100, 118, 118, 135, 135, 150, 150, 151, 151, 171, 171, 191, 191, 205, 205, 208, 208, 216, 216, 220, 220, 224, 224, 232, 232, 237, 237, 244, 244, 252, 252, 260, 260, 268, 268, 280, 280, 286, 286, 301, 301, 309, 309, 318, 318], "q = (1/2, 1/2, 0)": [68, 68, 74, 74, 74, 74, 82, 82, 85, 85, 87, 87, 92, 92, 100, 100, 123, 123, 130, 130, 145, 145, 156, 156, 170, 170, 191, 191, 206, 206, 209, 209, 212, 212, 219, 219, 226, 226, 231, 231, 239, 239, 242, 242, 251, 251, 264, 264, 273, 273, 275, 275, 284, 284, 303, 303, 306, 306, 319, 319]}, "dispersion_cm-1": {"(ζ, 0, 0)": {"ζ = 0": [0, 0, 0, 42, 59, 61, 61, 65, 67, 70, 71, 71, 75, 79, 82, 98, 101, 114, 120, 125, 126, 127, 134, 152, 174, 178, 185, 186, 193, 198, 201, 202, 204, 215, 215, 217, 221, 221, 222, 227, 228, 231, 235, 245, 247, 249, 249, 251, 255, 265, 279, 285, 293, 294, 301, 305, 318, 336, 340, 347], "ζ = 1/4*": [17, 19, 37, 40, 53, 56, 58, 60, 67, 72, 73, 76, 76, 79, 82, 92, 98, 106, 122, 124, 131, 133, 135, 151, 172, 177, 185, 187, 193, 197, 198, 200, 207, 215, 215, 216, 219, 221, 227, 228, 228, 231, 233, 241, 246, 248, 251, 254, 256, 265, 276, 287, 291, 297, 300, 304, 319, 336, 341, 347], "ζ = 1/2": [28, 34, 35, 41, 57, 58, 58, 61, 68, 70, 72, 73, 77, 77, 78, 91, 96, 98, 124, 125, 134, 134, 142, 146, 172, 173, 184, 189, 194, 194, 198, 199, 210, 214, 215, 216, 217, 221, 227, 228, 231, 232, 233, 238, 246, 248, 251, 256, 256, 269, 269, 288, 292, 297, 301, 303, 319, 336, 341, 346]}, "(0, ζ, 0)": {"ζ = 0": [0, 0, 0, 42, 59, 61, 61, 65, 67, 70, 71, 71, 75, 79, 82, 97, 101, 114, 119, 125, 126, 127, 134, 152, 174, 178, 181, 186, 198, 201, 202, 203, 209, 215, 215, 217, 219, 221, 226, 227, 228, 232, 235, 245, 245, 247, 251, 252, 255, 265, 280, 287, 294, 298, 305, 308, 310, 335, 336, 347], "ζ = 1/4*": [46, 48, 64, 66, 70, 71, 79, 80, 85, 89, 91, 93, 96, 96, 102, 102, 112, 113, 123, 124, 127, 134, 134, 137, 169, 176, 185, 191, 195, 207, 208, 211, 213, 216, 220, 221, 223, 226, 228, 230, 230, 238, 241, 244, 248, 255, 256, 258, 268, 268, 270, 284, 285, 295, 297, 301, 307, 323, 323, 329], "ζ = 1/2": [68, 68, 74, 74, 76, 76, 79, 79, 86, 86, 88, 88, 94, 94, 100, 100, 118, 118, 135, 135, 150, 150, 151, 151, 171, 171, 191, 191, 205, 205, 208, 208, 216, 216, 220, 220, 224, 224, 232, 232, 237, 237, 244, 244, 252, 252, 260, 260, 268, 268, 280, 280, 286, 286, 301, 301, 309, 309, 318, 318]}, "(0, 0, ζ)": {"ζ = 0": [0, 0, 0, 42, 59, 61, 61, 65, 67, 70, 71, 71, 75, 79, 82, 97, 101, 114, 119, 125, 126, 127, 134, 152, 174, 179, 185, 186, 194, 198, 201, 204, 206, 215, 215, 217, 217, 221, 221, 227, 228, 229, 235, 245, 247, 249, 251, 252, 255, 265, 280, 286, 290, 294, 299, 305, 313, 336, 347, 353], "ζ = 1/4*": [19, 20, 38, 41, 52, 53, 60, 66, 66, 71, 72, 74, 78, 80, 82, 92, 98, 104, 115, 122, 130, 134, 142, 148, 174, 178, 184, 187, 194, 198, 200, 206, 207, 212, 214, 217, 218, 221, 223, 226, 228, 229, 236, 245, 245, 249, 249, 251, 261, 265, 278, 285, 291, 295, 299, 301, 318, 335, 347, 352], "ζ = 1/2": [35, 35, 36, 40, 46, 57, 66, 69, 70, 71, 74, 74, 74, 80, 81, 82, 88, 96, 116, 122, 138, 140, 143, 143, 175, 177, 184, 188, 194, 196, 202, 206, 209, 210, 215, 215, 220, 222, 224, 224, 227, 230, 238, 242, 245, 248, 249, 251, 265, 266, 277, 283, 292, 296, 297, 300, 323, 333, 348, 351]}}, "density_of_states": {"bin_width_cm-1": 20, "percent_of_modes": [0, 1, 3, 11, 9, 6, 6, 3, 3, 5, 11, 12, 9, 6, 5, 5, 3, 1]}, "mean_frequency_cm-1": 185, "mean_frequency_by_element_cm-1": {"Nd": 110, "Ho": 107, "S": 236}, "debye_temperature_of_the_mean_frequency_K": 354, "widest_gap_cm-1": 9, "branch_groups": [{"branches": 24, "range_cm-1": [0, 159], "kinetic_energy_percent": {"Ho": 67, "Nd": 23}}, {"branches": 36, "range_cm-1": [168, 353], "kinetic_energy_percent": {"S": 94}}], "zero_point_energy_meV_per_atom": 34.3, "vibrational_free_energy_meV_per_atom": {"50 K": 34, "100 K": 30, "200 K": 12, "298 K": -16, "600 K": -145, "1000 K": -376}, "vibrational_entropy_J_per_K_mol_atoms": {"50 K": 3.5, "100 K": 10.6, "200 K": 23.2, "298 K": 32.1, "600 K": 48.8, "1000 K": 61.4}, "isochoric_heat_capacity_J_per_K_mol_atoms": {"50 K": 6.6, "100 K": 14.5, "200 K": 21.2, "298 K": 23.1, "600 K": 24.5, "1000 K": 24.8}, "isochoric_specific_heat_at_298_K_J_per_g_K": 0.278, "mean_on_site_force_constant_N_per_m": {"Nd": 117, "Ho": 139, "S": 112}, "rms_displacement_along_one_axis_at_298_K_Å": {"Nd": 0.081, "Ho": 0.084, "S": 0.086}, "rms_displacement_along_one_axis_at_0_K_Å": {"Nd": 0.035, "Ho": 0.034, "S": 0.05}, "rms_displacement_by_axis_at_298_K_Å": {"Nd": {"a": 0.082, "b": 0.076, "c": 0.084}, "Ho": {"a": 0.088, "b": 0.082, "c": 0.084}, "S": {"a": 0.086, "b": 0.086, "c": 0.084}}}, "ground_state": {"method": "r²SCAN", "program": "our DFT code", "energy_above_hull_meV_per_atom": 0, "magnetic_order_without_4f_moments": "none"}, "notes_on_the_results": {"notes": ["The zone's boundary is listed only where a wave doubles the cell. The softest mode there has 57% of its kinetic energy on Ho, 22% on Nd and 21% on S, and moves the atoms mostly along b."]}, "run_times": {"this_property": ["Our DFT code, r²SCAN single point, 161 runs: from 11 s (20 atoms, 64 k-points) to 57 s (40 atoms, 32 k-points) on 16 vCPUs, summing to 93 min.", "Our DFT code, r²SCAN DFPT permittivity and Born charges with their ground state (20 atoms, 48 k-points, 336-point k-mesh for the field's response in a reduced basis): 8.1 min on 16 vCPUs (AMD EPYC).", "phonopy, phonon spectrum and thermal properties from given force constants (20 atoms): 6 s on 4 vCPUs (AMD EPYC).", "phonopy, phonon density of states from given force constants (20 atoms): 3 s on 4 vCPUs (AMD EPYC).", "phonopy, phonon dispersion from given force constants (20 atoms): 2 s on 4 vCPUs (AMD EPYC).", "Together these used 27 vCPU-hours."]}}